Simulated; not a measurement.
{"material": "amorphous B₅₁Zr₂₅Y₂₄ oxide", "family": "silicate glasses and oxynitrides", "design": {"base": "B", "second": "Zr", "second_percent": 25, "third": "Y", "third_percent": 24, "fourth": null, "fourth_percent": 0, "nitrogen": 0}, "nominal_atomic_percent": {"B": 19.43, "O": 61.9, "Y": 9.14, "Zr": 9.52}, "method": "One cell of this glass, which learned potentials quenched from the melt and DFT then relaxed. One cell's values scatter about the glass's. Springs kept the hot anions from pairing. So fast a quench leaves more disorder than a real glass has, and the composition may really crystallise or unmix. VASP then calculated the cells in r²SCAN+rVV10 at one k-point, without spin. A cell counts as relaxed if no force is over 0.15 eV/Å. A learned potential proposes how the ions follow a strain or a field, and directions in which it slides are pinned. That can leave one cell's modulus a fifth too high. The moduli are Voigt's averages, an upper bound. Neighbours are counted within 1.32 times the cation's usual distance to its three nearest anions, and their means are over the cations. The mean bond length averages each kind of bond's median. The formation energy is from the elements' crystals and molecules, whose runs had their own cutoff and k-meshes, with no correction. The electrons' responses are plain r²SCAN's. The spectrum is of independent electrons on a finer mesh, with the empty bands raised by HSE06's shift. Tauc's line is fitted where α is 30,000 to 200,000 per cm, and no gap is given where it ends well below the cells' lowest transitions. The index is at 633 nm, from ε∞ in a finite field, with that spectrum's dispersion.", "check_against_measurements": {"summary": "Against measurements on dense films and bulk glasses of oxides and oxynitrides, this method's mean error, and its root-mean-square error in a change, were: density 1% low and 5% (45 cases); Young's modulus 18% low and 21% (29 cases); index 1% high and 3% (34 cases); dielectric constant κ 3% low and 37% (76 cases); Tauc gap 13% low and 23% (31 cases, and 1 with no value). Over amorphous materials of all sorts, they were 1% high and 2% for 50 bond lengths, and 1% high and 13% for 53 coordination numbers. No formation energy or thermal conductivity was compared.", "properties": {"density": {"bar": "met", "least_change_taken_as_resolved": "12%"}, "Young's modulus": {"bar": "missed, with an error in a change of 21% (23% among films), against a bar of 11% and 64% for predicting no change", "least_change_taken_as_resolved": "26%"}, "refractive index": {"bar": "missed, with an error in a change of 4.1% among films, against a bar of 3.5% and 19% for predicting no change", "least_change_taken_as_resolved": "7%"}, "dielectric constant κ": {"bar": "missed, with an error in a change of 37% (45% among films), against a bar of 15% and 90% for predicting no change", "least_change_taken_as_resolved": "57%"}, "Tauc gap": {"bar": "missed, with an error in a change of 23%, against a bar of 9% and 39% for predicting no change", "least_change_taken_as_resolved": "26%"}, "mean bond length": {"bar": "missed, with an error in a change of 2.7% among films, against a bar of 2% and 22% for predicting no change", "least_change_taken_as_resolved": "4%"}, "mean coordination number": {"bar": "missed, with an error in a change of 13% (15% among films), against a bar of 10% and 69% for predicting no change", "least_change_taken_as_resolved": "17%"}}}, "atoms_in_the_cell": {"B": 19, "O": 60, "Y": 9, "Zr": 9}, "density_g_per_cm3": 4.036, "youngs_modulus_gpa": 82.215, "mean_coordination": 5.0, "mean_bond_length_angstrom": 1.969, "formation_energy_ev_per_atom": -3.2, "bulk_modulus_gpa": 103.268, "shear_modulus_gpa": 30.064, "failures": [], "structure_from_the_learned_potential": {"cubic_cell_side_angstrom": 10.489, "positions_angstrom": {"B": [[0.99, 6.475, 10.179], [6.725, 6.542, 6.994], [3.871, 10.288, 8.879], [5.924, 8.445, 3.539], [4.83, 3.953, 1.046], [0.652, 3.206, 1.663], [3.199, 9.013, 6.945], [3.332, 1.156, 3.68], [1.842, 3.243, 3.905], [0.022, 6.192, 6.202], [0.774, 8.51, 6.885], [7.497, 2.863, 9.201], [7.685, 8.572, 8.385], [4.188, 6.347, 6.751], [2.073, 5.162, 7.542], [0.603, 2.288, 5.899], [6.849, 3.262, 2.398], [5.286, 2.252, 4.88], [4.948, 10.333, 2.284]], "O": [[3.133, 6.114, 7.633], [7.703, 5.776, 7.712], [7.049, 8.036, 7.223], [5.05, 0.229, 8.409], [1.68, 3.623, 0.876], [2.054, 8.397, 6.359], [7.861, 9.914, 8.353], [2.74, 10.396, 4.187], [5.858, 10.298, 1.3], [4.025, 6.611, 5.446], [4.22, 9.204, 6.136], [6.241, 1.23, 4.837], [8.046, 7.761, 9.383], [4.001, 1.91, 4.677], [0.485, 6.233, 2.297], [6.618, 8.839, 4.612], [3.23, 6.917, 3.016], [10.108, 2.563, 1.111], [1.396, 3.161, 5.263], [0.051, 1.133, 5.283], [6.58, 5.689, 10.411], [2.289, 6.18, 0.038], [7.642, 2.172, 2.568], [8.374, 9.058, 1.16], [6.15, 7.319, 2.815], [8.69, 3.642, 9.122], [5.657, 3.546, 5.176], [3.088, 9.277, 8.279], [6.866, 6.267, 5.575], [7.99, 1.647, 6.68], [5.364, 6.274, 7.473], [9.286, 0.283, 3.172], [4.795, 9.23, 3.195], [9.514, 5.795, 5.414], [3.243, 0.372, 9.944], [7.422, 1.855, 10.127], [2.875, 4.208, 3.663], [0.617, 3.708, 2.989], [8.922, 7.457, 3.498], [5.156, 7.857, 10.302], [0.52, 10.044, 1.42], [8.646, 9.803, 5.822], [10.197, 0.876, 9.401], [4.41, 3.615, 10.309], [8.741, 3.341, 4.748], [2.132, 4.106, 8.304], [8.698, 6.458, 1.101], [2.084, 1.901, 3.285], [1.024, 5.492, 6.707], [10.324, 7.578, 6.531], [4.429, 5.115, 1.622], [5.67, 3.028, 1.674], [0.554, 7.787, 10.386], [0.104, 5.546, 9.671], [4.094, 0.887, 2.451], [7.063, 4.516, 2.867], [0.236, 2.339, 7.23], [1.008, 8.648, 3.686], [6.464, 3.137, 8.394], [0.461, 9.513, 7.689]], "Y": [[0.469, 3.205, 9.381], [6.324, 10.239, 6.555], [9.209, 5.092, 3.291], [1.229, 9.845, 9.847], [5.088, 5.387, 3.834], [4.448, 5.914, 9.694], [8.751, 0.754, 1.013], [7.478, 3.894, 6.515], [5.229, 1.534, 10.34]], "Zr": [[8.415, 5.7, 9.666], [8.335, 1.455, 4.5], [0.803, 0.159, 3.386], [8.358, 7.828, 5.277], [2.993, 8.349, 4.3], [6.795, 7.697, 0.815], [10.009, 8.033, 1.839], [9.492, 0.565, 7.429], [2.24, 5.362, 2.078]]}}, "structure_relaxed_by_dft": {"cubic_cell_side_angstrom": 10.466, "positions_angstrom": {"B": [[0.98, 6.468, 10.152], [6.733, 6.526, 6.956], [3.894, 10.202, 8.89], [5.924, 8.432, 3.538], [4.805, 3.947, 1.043], [0.632, 3.233, 1.667], [3.196, 8.952, 6.955], [3.317, 1.156, 3.634], [1.848, 3.254, 3.895], [0.035, 6.182, 6.218], [0.769, 8.494, 6.903], [7.458, 2.846, 9.172], [7.683, 8.542, 8.361], [4.196, 6.312, 6.718], [2.077, 5.112, 7.547], [0.598, 2.315, 5.891], [6.82, 3.25, 2.398], [5.265, 2.249, 4.856], [4.94, 10.306, 2.274]], "O": [[3.147, 6.061, 7.599], [7.717, 5.759, 7.671], [7.047, 8.017, 7.192], [5.074, 0.165, 8.415], [1.682, 3.601, 0.878], [2.044, 8.352, 6.364], [7.872, 9.884, 8.34], [2.743, 10.365, 4.153], [5.865, 10.255, 1.299], [4.028, 6.6, 5.418], [4.209, 9.174, 6.138], [6.22, 1.224, 4.831], [8.024, 7.724, 9.361], [3.986, 1.912, 4.629], [0.487, 6.241, 2.265], [6.62, 8.815, 4.617], [3.215, 6.926, 2.988], [10.016, 2.657, 1.122], [1.41, 3.175, 5.26], [0.042, 1.161, 5.267], [6.559, 5.66, 10.381], [2.285, 6.173, 0.025], [7.61, 2.161, 2.581], [8.353, 9.049, 1.121], [6.136, 7.312, 2.797], [8.648, 3.62, 9.058], [5.634, 3.546, 5.155], [3.1, 9.189, 8.298], [6.877, 6.239, 5.533], [7.954, 1.642, 6.671], [5.378, 6.24, 7.435], [9.248, 0.264, 3.165], [4.795, 9.225, 3.208], [9.564, 5.829, 5.343], [3.257, 0.353, 9.933], [7.402, 1.856, 10.119], [2.893, 4.209, 3.641], [0.622, 3.732, 2.998], [8.873, 7.469, 3.459], [5.144, 7.843, 10.232], [0.528, 10.027, 1.439], [8.653, 9.79, 5.809], [10.183, 0.9, 9.41], [4.394, 3.602, 10.28], [8.716, 3.351, 4.746], [2.163, 4.059, 8.312], [8.669, 6.44, 1.099], [2.055, 1.9, 3.268], [1.001, 5.456, 6.757], [10.286, 7.549, 6.621], [4.42, 5.125, 1.603], [5.632, 3.018, 1.687], [0.543, 7.78, 10.344], [0.096, 5.524, 9.656], [4.073, 0.881, 2.405], [7.042, 4.511, 2.847], [0.213, 2.361, 7.217], [0.975, 8.627, 3.736], [6.404, 3.092, 8.373], [0.481, 9.535, 7.676]], "Y": [[0.462, 3.195, 9.364], [6.299, 10.202, 6.54], [9.174, 5.096, 3.25], [1.24, 9.837, 9.852], [5.088, 5.381, 3.814], [4.429, 5.888, 9.65], [8.743, 0.764, 1.004], [7.433, 3.876, 6.502], [5.216, 1.53, 10.315]], "Zr": [[8.396, 5.672, 9.639], [8.312, 1.453, 4.489], [0.786, 0.156, 3.418], [8.376, 7.819, 5.261], [2.983, 8.338, 4.299], [6.779, 7.681, 0.798], [9.98, 8.037, 1.831], [9.464, 0.578, 7.429], [2.243, 5.371, 2.06]]}}, "run_times": ["melt and quench on the learned potential PET-MAD-S 1.6 (with VASP's single points, to correct its pressure), 6 runs (97 to 100 atoms): 5,645 to 7,369 s each on 4 vCPUs (AMD EPYC).", "r²SCAN+rVV10 relaxation in VASP, 6 runs (97 to 100 atoms): 272 to 1,552 s each on 16 vCPUs (AMD EPYC).", "r²SCAN response to a field in VASP, 4 runs (97 to 100 atoms): 928 to 1,736 s each on 16 vCPUs (AMD EPYC, Intel Xeon).", "r²SCAN+rVV10 force constants in VASP, 4 runs (97 to 100 atoms): 486 to 904 s each on 16 vCPUs (AMD EPYC).", "r²SCAN+rVV10 elastic constants in VASP, 5 runs (97 to 100 atoms): 769 to 1,232 s each on 16 vCPUs (AMD EPYC).", "HSE06 levels in VASP, 4 runs (97 to 100 atoms): 147 to 348 s each on 16 vCPUs (AMD EPYC, Intel Xeon).", "r²SCAN optical spectrum in VASP, 4 runs (97 to 100 atoms): 496 to 1,008 s each on 16 vCPUs (AMD EPYC).", "r²SCAN+rVV10 elastic constants in VASP, with no result: 1,916 s on 16 vCPUs (AMD EPYC)."]}